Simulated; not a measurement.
{"formula": "CrCl3", "space_group": "R-3", "property": "dielectric response", "method": {"name": "r²SCAN+U+rVV10 (U = 1 eV on Cr) finite displacements for the vibrations and the Born charges, by forces and Berry phases, and HSE06 perturbation theory for the electronic permittivity, at 0 K, in its magnetic order", "program": "dft", "known_error": "In our tests of this method on magnetic insulators in which HSE06 gave a value, most of them with a U, the electronic permittivity was typically 5% from the measured one (12 crystals, whose mean errors reached 10%), and the static one typically 7% (15, many measured at room temperature, whose mean errors reached 21%), but no tested crystal was made of layers or chains."}, "notes": ["Perturbation theory here doesn't take r²SCAN with spin, so the electronic permittivity is HSE06's, on the same structure.", "The indices and the reflectance, at normal incidence, hold well below the gap and above the vibrations, and the polarisability is by Clausius and Mossotti's relation. A single permittivity is a mean over directions, and the single index and the reflectance follow from the mean electronic permittivity. The principal indices are listed lowest first, and the birefringence is their spread.", "Tensors have x along a and y in the plane of a and b, and a Born tensor is that of the atom at its site's listed position, with a row for each direction of the field.", "The listed frequencies are harmonic, at Γ and transverse, with each degenerate set given once. Stability away from Γ wasn't calculated.", "The remaining notes are on the crystal's structure and ground state.", "In our tests on five chlorides and bromides, the gap in r²SCAN with a U was up to 1.5 eV too narrow.", "r²SCAN+U+rVV10 can choose the wrong magnetic order, or give one to a crystal that really has none."], "caution": "The crystal's structure or ground state is in some doubt; see the notes after the results.", "structure": {"cell": {"a": 5.973, "c": 17.251}, "sites": [["Cr", "6c", 0, 0, 0.1665], ["Cl", "18f", 0.0007, 0.3532, 0.4226]], "relaxed_in": "r²SCAN+U+rVV10 (U = 1 eV on Cr)", "starting_structure": "a calculated one from the Materials Project"}, "values": {"static_permittivity": 5.0, "electronic_permittivity": 3.72, "ionic_permittivity": 1.28, "refractive_index": 1.93, "principal_refractive_indices": [1.772, 2.004, 2.004], "birefringence": 0.232, "reflectance_below_the_gap": 0.101, "electronic_polarisability_Å3_per_formula_unit": 10.1, "static_permittivity_tensor": [[5.8, 0, 0], [0, 5.8, 0], [0, 0, 3.42]], "electronic_permittivity_tensor": [[4.01, 0, 0], [0, 4.01, 0], [0, 0, 3.14]], "born_charges_e": [{"site": "Cr", "mean": 2.55, "tensor": [[3.08, 0.01, 0], [-0.01, 3.08, 0], [0, 0, 1.51]]}, {"site": "Cl", "mean": -0.85, "tensor": [[-1.32, -0.5, 0.17], [-0.5, -0.73, -0.28], [0.15, -0.23, -0.5]]}], "infrared_active_frequencies_cm-1": [130, 176, 255, 297, 316, 378], "permittivity_that_each_adds": [0.0, 0.02, 0.14, 0.0, 1.03, 0.09], "other_optical_frequencies_cm-1": [118, 164, 168, 211, 244, 296, 299, 342], "highest_polar_longitudinal_frequency_cm-1": 394}, "measured": ["Measured on CrCl3 (phase not stated): refractive index 1.64 (at 589 nm).", "Measured on CrCl3 (C2/m): refractive index 2 (at 589 nm, only one index listed).", "Measured on CrCl3 (phase not stated): refractive index 2 (at 589 nm)."], "ground_state": {"method": "r²SCAN+U+rVV10", "program": "dft", "energy_above_hull_meV_per_atom": 0, "magnetic_order": "ferromagnetic", "kind_of_order_is_decided_in_this_method": false}, "notes_on_the_results": {"notes": ["Of the 1.28 that the ions add to the mean permittivity, 1.03 comes from the vibration at 316 cm⁻¹ (kinetic energy 58% Cr and 42% Cl) and 0.14 from that at 255 cm⁻¹ (99% Cl). The polar vibrations' mean frequency, weighted by what each adds and taken over inverse squares, is 310 cm⁻¹. That leaves out those under 255 cm⁻¹, which together add only 0.03.", "The lowest optical vibration's kinetic energy is 100% Cl, and the highest one's 63% Cr and 37% Cl.", "The structure's symmetry forbids piezoelectricity.", "For comparison, the crystal was relaxed again and calculated wholly in PBEsol, with a U of 2.8 eV on Cr, without dispersion forces. Its volume there is 7.7% larger. Its gap on the k-mesh is then 2.26 eV. That gives a mean electronic permittivity of 3.89 and a static one of 4.89, with the lowest vibration at 105 cm⁻¹. That relaxation, and any run in PBEsol with phonons or Berry phases, count in this record's times, but not in its values.", "The remaining notes are on the crystal's structure and ground state.", "The magnetic order is undecided, since the lowest states are too close to rank with confidence.", "The gap depends on the order: in r²SCAN+U+rVV10 and on the same k-points, another state, with opposed spins and no net moment, has a gap that is 0.15 eV wider."]}, "run_times": {"this_property": ["r²SCAN+U+rVV10 finite-difference Γ-point phonons with their ground state (8 atoms, 98 k-points, spin-polarised): 64 s on 16 vCPUs (Intel Xeon).", "r²SCAN+U+rVV10 single point with Berry-phase polarisation (8 atoms, 5×5×5 k-mesh, spin-polarised): 10 s on 4 vCPUs (Intel Xeon).", "r²SCAN+U+rVV10 single point with Berry-phase polarisation, 8 runs (8 atoms, 5×5×5 k-mesh, spin-polarised): 11 to 19 s each on 16 vCPUs, summing to 2.0 min.", "HSE06 single point (8 atoms, 25 k-points, spin-polarised): 10 s on 16 vCPUs (Intel Xeon).", "HSE06 DFPT permittivity and Born charges with their ground state (8 atoms, 25 k-points, further k-points of its own for the field's response, spin-polarised): 3.0 min on 16 vCPUs (Intel Xeon).", "PBEsol+U single point (8 atoms, 4×4×4 k-mesh, spin-polarised): 7 s on 4 vCPUs (Intel Xeon).", "PBEsol+U relaxation, 2 runs (8 atoms, 4×4×4 k-mesh, spin-polarised): 14 s (8 steps) and 16 s (2 steps) on 4 vCPUs (Intel Xeon).", "PBEsol+U relaxation (8 atoms, 200 k-points, spin-polarised, 2 steps): 11 s on 16 vCPUs (Intel Xeon).", "PBEsol+U single point with band energies, 3 runs (8 atoms, 200 k-points, spin-polarised): from 22 s (bands at 15 k-points) to 38 s (bands at 61 k-points) on 4 vCPUs (Intel Xeon), summing to 92 s.", "PBEsol+U DFPT Γ-point phonons, permittivity and Born charges with their ground state (8 atoms, 98 k-points, further k-points of its own for the field's response, spin-polarised): 73 s on 16 vCPUs (Intel Xeon).", "Together these used 2.2 vCPU-hours."]}}